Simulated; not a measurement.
{"formula": "Mn2FeGe", "space_group": "P4/mmm", "property": "magnetic moments under pressure", "method": {"name": "r²SCAN, from cells of slightly less and more volume with the shape and atoms relaxed, at 0 K", "program": "dft", "known_error": "In our tests of r²SCAN on three strongly magnetic metals, the net moment's fall with pressure was within 12% of the measured one in two of them, but three times too small in YFe₂, and in 29 crystals whose d ln m/d ln V was 1 or more, another meta-GGA found no magnetic order in half, and typically differed by a factor of two in the rest."}, "notes": ["r²SCAN can give V, Cr or Mn moments that are too large, or that the real metal lacks, and may then make it far too soft. In one test, on ten metals in which a third or more of the atoms were of those elements and had at least 1 μB, three bulk moduli were 24 to 43% below the measured ones, and the rest within 18%.", "The remaining notes are on the crystal's structure and ground state.", "r²SCAN puts the magnetic metals Cr, Fe and Co too low in energy beside many of their compounds, so one that has been made can seem unstable, most of all where that element is among its competing phases.", "r²SCAN can give a metal moments that are too large, or that the real one lacks, and can choose the wrong order.", "r²SCAN's large moments on Mn made several metals' volumes over 5% too large in our tests."], "caution": "The crystal's structure or ground state is in some doubt; see the notes after the results.", "values": {"log_moment_slope_with_log_volume": 0.96, "hydrostatic_bulk_modulus_GPa": 107}, "structure": {"cell": {"a": 3.826, "c": 3.589}, "sites": [["Mn", "2e", 0, 0.5, 0.5], ["Fe", "1a", 0, 0, 0], ["Ge", "1c", 0.5, 0.5, 0]], "relaxed_in": "r²SCAN", "starting_structure": "a calculated one from the Alexandria database"}, "ground_state": {"method": "r²SCAN", "program": "dft", "energy_above_hull_meV_per_atom": 28, "magnetic_order": "antiferromagnetic"}, "notes_on_the_results": {"notes": ["With 2% less and more volume (steps of 0.02 in ln V), and the shape and atoms relaxed, in the same magnetic order, the pressure changes by +2.24 and −2.05 GPa, which is a bulk modulus of 107 GPa. Each 1% of volume changes a by 0.33% and c by 0.33%.", "The integral of the spin density's size, which is 2.44 μB per atom, changes by −1.97% when squeezed and by +1.89% when stretched, so d ln m/d ln V is 0.96.", "The remaining notes are on the crystal's structure and ground state.", "In its magnetic order, a distortion strains the crystal by up to 1.4% and shifts atoms by up to 0.06 Å, which is averaged out in the structure that is given."]}, "run_times": {"this_property": ["r²SCAN relaxation in a fixed cell, 8 runs (8 atoms, 880 k-points, spin-polarised): from 22 s (2 steps) to 37 s (4 steps) on 16 vCPUs (AMD EPYC), summing to 4.0 min."]}}